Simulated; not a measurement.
{"formula": "ZrTi2Ni2Pd2As4", "space_group": "Pm", "property": "orbital make-up of the electronic states", "method": {"name": "r²SCAN, with Löwdin's projections of the states", "program": "our DFT code", "known_error": "In our tests on 61 crystals, our DFT code and VASP agreed within 0.05 eV on a centre and 1 point on a share nine times in ten, but another choice of orbitals often changes a share by 10 to 60% of itself, and typically moves a centre by 0.1 eV, or by 0.3 for an early metal's d and 0.7 for a metal's p."}, "notes": ["Our DFT code projects the states on free atoms' orbitals, made orthogonal by Löwdin's method, and our own script averages over energy, so counts and shares are approximate.", "A shell's centre is the mean energy of the middle 80% of its filled states, over all its element's atoms, and its marks are the means around their 10% and 90% points. Its count includes its share of the bonds, so a formally empty shell has one too.", "Energies are from the Fermi level, and states are counted down to −12 eV, or −17 for Zr 4d, Ti 3d, As 4s and As 4p. A shell may have gaps between its marks, so its centre is a mean and needn't be a level. Weight in a distant band can pull a mark far out, and the centre too.", "Densities of states are of both spins, and are converged to about 5%, except beside narrow peaks and in dips. Those at the Fermi level are averaged over about 0.1 eV, so beside a steep edge they take in its tail.", "The rest of the states lies in shells that aren't named, such as most elements' outer s, or in no orbital, as between the atoms. Most metals' empty p shells aren't projected on, so their neighbours' counts and shares take in part of that weight."], "values": {"filled_shells": {"Zr 4d": {"electrons_per_atom": 3.2, "centre_eV": -3.01, "lower_mark_eV": -7.8, "upper_mark_eV": -0.6}, "Ti 3d": {"electrons_per_atom": 2.9, "centre_eV": -2.23, "lower_mark_eV": -6.0, "upper_mark_eV": -0.5}, "Ni 3d": {"electrons_per_atom": 8.9, "centre_eV": -2.26, "lower_mark_eV": -4.1, "upper_mark_eV": -0.9}, "Pd 4d": {"electrons_per_atom": 9.2, "centre_eV": -3.76, "lower_mark_eV": -5.6, "upper_mark_eV": -1.8}, "As 4s": {"electrons_per_atom": 1.6, "centre_eV": -12.11, "lower_mark_eV": -13.0, "upper_mark_eV": -7.8}, "As 4p": {"electrons_per_atom": 3.8, "centre_eV": -4.26, "lower_mark_eV": -6.4, "upper_mark_eV": -1.3}}, "states_at_the_fermi_level_per_eV_per_atom": 0.18, "mean_states_per_eV_per_atom_in_ranges_from_the_fermi_level": {"−1.5 to 0 eV": 0.65, "−0.3 to 0 eV": 0.2, "0 to 0.3 eV": 0.52, "0 to 1.5 eV": 0.73}, "shares_at_the_fermi_level_percent": {"Ti 3d": 43, "Ni 3d": 17, "As 4p": 14, "Zr 4d": 12, "Pd 4d": 9, "As 4s": 1, "the rest": 4}, "states_at_the_fermi_level_per_eV_per_atom_of_its_element": {"Zr 4d": 0.24, "Ti 3d": 0.42, "Ni 3d": 0.16, "Pd 4d": 0.086, "As 4s": 0.004, "As 4p": 0.068}}, "structure": {"cell": {"a": 6.358, "b": 3.758, "c": 7.407, "beta": 91.71}, "sites": [["Zr", "1a", 0, 0, 0], ["Ti", "1a", 0.5018, 0, 0.1364], ["Ti", "1b", 0.9278, 0.5, 0.6333], ["Ni", "1a", 0.6009, 0, 0.7602], ["Ni", "1b", 0.3214, 0.5, 0.8754], ["Pd", "1a", 0.0986, 0, 0.3857], ["Pd", "1b", 0.8134, 0.5, 0.2577], ["As", "1a", 0.2283, 0, 0.6984], ["As", "1a", 0.6794, 0, 0.4562], ["As", "1b", 0.2412, 0.5, 0.1912], ["As", "1b", 0.6937, 0.5, 0.9276]], "relaxed_in": "r²SCAN", "starting_structure": "a calculated one from the Open Quantum Materials Database"}, "ground_state": {"method": "r²SCAN", "program": "our DFT code", "energy_above_hull_meV_per_atom": 34, "magnetic_order": "none"}, "notes_on_the_results": {"notes": ["Within 1.5 eV of the Fermi level the density of states, per eV and atom and averaged over about 0.1 eV, is highest (1.12) at +1.30 eV. Within 1.5 eV of the Fermi level it is lowest (0.17) at −0.05 eV."]}, "run_times": {"this_property": ["Our DFT code, r²SCAN single point with density of states (11 atoms, 300 k-points, 1,782-point k-mesh for the density of states): 71 s on 16 vCPUs (AMD EPYC)."]}}